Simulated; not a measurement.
{"formula": "YTa3N6", "space_group": "P2_1/m", "property": "refractive index and optical absorption", "method": {"name": "r²SCAN by independent particles, moved to HSE06's gap, without excitons, local fields, phonons or spin–orbit coupling", "program": "dft", "known_error": "In our tests on 54 crystals with direct gaps over 1.2 eV, it missed the refractive index measured below the gap by 3% on average, while Abbe numbers were about a quarter too high, and absorption near the edge was often only half the measured."}, "notes": ["The onsets share the error of HSE06's gap. In our tests on 150 semiconductors to which it gave 1 to 4 eV, HSE06 missed the measured gap by 0.3 eV on average, and was up to about 1 eV too narrow in ionic ones."], "caution": "Some of these results are doubtful; see the notes after them.", "structure": {"cell": {"a": 8.531, "b": 3.151, "c": 8.862, "beta": 107.64}, "sites": [["Y", "2e", 0.0761, 0.25, 0.1959], ["Ta", "2e", 0.1641, 0.25, 0.5853], ["Ta", "2e", 0.4849, 0.25, 0.3273], ["Ta", "2e", 0.6807, 0.25, 0.0098], ["N", "2e", 0.1389, 0.25, 0.9496], ["N", "2e", 0.3866, 0.25, 0.5332], ["N", "2e", 0.4719, 0.25, 0.0956], ["N", "2e", 0.6928, 0.25, 0.767], ["N", "2e", 0.7542, 0.25, 0.2732], ["N", "2e", 0.9259, 0.25, 0.5918]], "relaxed_in": "r²SCAN", "starting_structure": "a calculated one from the Alexandria database"}, "values": {"refractive_index_at_long_wavelengths": 3.23, "electronic_permittivity": 10.5, "refractive_index_at_589_nm": 3.7, "refractive_index_at_589_nm_by_polarisation": {"at 32° from a": 3.38, "at 50° from c": 3.85, "along b": 3.86}, "birefringence_at_long_wavelengths": 0.22, "birefringence_at_589_nm": 0.48, "abbe_number": null, "onset_of_direct_absorption_at_1_per_μm_eV": 1.56, "onset_above_band_gap_eV": 0.26, "onset_of_direct_absorption_at_10_per_μm_eV": 2.34, "direct_absorption_at_589_nm_per_μm": 6.8, "efficiency_of_an_ideal_solar_cell_0.5_μm_thick_by_direct_absorption_percent": 26.6}, "ground_state": {"method": "r²SCAN", "program": "dft", "energy_above_hull_meV_per_atom": 58, "magnetic_order": "none"}, "notes_on_the_results": {"notes": ["Every transition is moved up by 0.46 eV, which makes the least direct gap 1.30 eV, as in HSE06. That is also its band gap.", "The transition across r²SCAN's least direct gap, at Γ, is forbidden or nearly so: its Kane energy 2|p|²/m is under 0.01 eV. The first transition at that point whose mean Kane energy is 1 eV or more lies 0.65 eV higher.", "Some polarisation reaches 1 per μm at 1.46 eV, and at 1.62 eV all of them do, a spread of 0.17 eV. The first polarisation lies at 18° from c and the last at 38° from a, 88° apart.", "Up to 8 eV, the mean ε₂, smoothed, has a peak of 11 at 4.0 eV.", "Light of 589 nm lies above the direct gap, so the index there is the real part of a complex one, which we haven't tested and which can change fast with the wavelength. The mean index rises by 0.1544 from 656 to 486 nm, for an Abbe number of 17.5, which doesn't count, since the crystal absorbs at or near those wavelengths.", "Sunlight (AM1.5G) offers 35.8 mA/cm² above the band gap of 1.30 eV, of which a film 500 nm thick on a mirror, with no reflection at its front, absorbs 28.9. With only the radiative loss of a perfect absorber with that gap, a film's efficiency would be 26.6%.", "The remaining notes are on the crystal's structure and ground state.", "At its size, the gap in r²SCAN is typically 20 to 40% too narrow, by our tests, and can be under half the real one."]}, "run_times": {"this_property": ["HSE06 single point with band energies (20 atoms, 70 k-points, bands at 4 k-points): 47 s on 16 vCPUs (Intel Xeon).", "HSE06 single point (20 atoms, 70 k-points): 2.1 min on 16 vCPUs (AMD EPYC).", "r²SCAN single point with independent-particle optics, 2 runs (20 atoms, 144 k-points): 19 s (1 k-point for the optics, 65 empty bands) and 7.5 min (93 empty bands) on 16 vCPUs (AMD EPYC).", "Together these used 2.9 vCPU-hours."]}}